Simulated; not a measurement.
{"step": "SiH3CH3* → CH3* + SiH3*", "covered_by": "Si*, 25 in the cell, or 15.8 a nm²", "face": "PtSi(011)", "about": "Part of a network of reactions for the thermal atomic layer deposition of PtSi on itself. The slab was cut from the crystal at rev-vdW-DF2's lattice (a = 5.657, b = 3.626, c = 5.967 Å), and is 8.2 Å thick, with its lowest 50% of atoms held and Si outermost. In rev-vdW-DF2 it had the lowest surface energy of 37 endings of 9 low-index faces that aren't polar, each in its smallest cell, at chemical potentials midway between those of the film's equilibria with its two neighbouring solids. In rev-vdW-DF2's tests of this slab with Cl, CO and an adatom, a finer k-mesh than the energies' moved an energy of adsorption by up to 0.02 eV (1.4%), and more held layers by 0.11 eV (9.7%), where the percentages are of those energies' mean size.", "method": "Plane-wave PAW DFT in our DFT code. rev-vdW-DF2 made the structures and vibrations, from starts that learned potentials proposed, and r²SCAN+rVV10, optB88-vdW and RPBE are single points on those structures. optB88-vdW is close kin to rev-vdW-DF2, so their agreement shows little. RPBE has no dispersion, so it binds large fragments too weakly, to the slab and to each other. A star marks what is adsorbed. Energies are electronic, with no zero-point energy unless they say so. PET-MAD ran with D3 dispersion. The slab is Pt48Si48, with its lowest 48 atoms held, in a cell of 1.58 nm² by 27.5 Å, with a dipole correction. Its k-mesh is 2×2 shifted for structures and 2×2 shifted for energies, which are extrapolated from a Gaussian smearing of 0.2 eV. Each energy had a search for lower electronic states. rev-vdW-DF2's also tested for a magnet, and the other methods have spin only where it found one. In a bond or a structure the slab's atoms are marked (s) and the layer's (l), and z is from the slab's highest atom under the layer alone. Atoms count as bonded within 1.22 times the sum of their covalent radii plus 0.1 Å, and hollows of different stacking aren't told apart. Wavenumbers are with the slab held still, so by the reduced mass the stretch of a bond to one of its atoms is too low, by up to about half where that atom is much the lighter. The layer is held still too, so the stretch of a heavy atom's bond to one of its light atoms can be several times too low. The layer serves as the surface. Its atoms stay near their places in the lowest arrangement found in which all touch the slab, and none of the slab's moves by over about 1.8 Å. Each energy is taken against that layer alone. Whatever the equation names is added to the whole layer. Whether such a layer would form, or last at a process's temperature, isn't tested here. Each reactant and product is at its lowest found, in a cell of its own with the whole layer. But SiH3CH3* was sought by landing the free molecule, so a lower form may lie behind a barrier. A path may pass through such a form, and the values still count from the given one.", "the_layer_alone_in_rev-vdW-DF2": {"copies_by_their_bonds": {"Si to 1 Pt and 1 Si": 13, "Si to 1 Si": 7, "Si to 1 Pt and 2 Si": 2, "Si to 2 Pt and 1 Si": 2, "no bond to the slab": 1}, "contacts_of_bonding_length_between_copies": {"Si–Si": 39}, "it_rebuilds_the_face": "It moves atoms of the slab by up to about 0.8 Å."}, "search": "The learned potential PET-MAD began 18 scans and 40 guesses with the bonds half made, and refined the lowest. DFT tried 3 of its lowest paths, and a lower one may exist. Moves between sites are taken to be faster than the step.", "known_errors": ["Against 15 barriers of small molecules on Ru, Rh, Ir and NiAl, derived from measurements (three are those of functionals that match molecular beams, one of them RPBE), the mean absolute error was 0.41 eV (46% of the mean size) in rev-vdW-DF2, 0.50 (55%) in r²SCAN+rVV10, 0.35 (39%) in optB88-vdW and 0.16 (18%) in RPBE. On average rev-vdW-DF2 put the 7 from the gas 0.56 eV (77%) too low, the 5 splittings on the surface 0.29 eV (31%) too low and the 3 recombinations 0.28 eV (22%) too high. In rev-vdW-DF2, 29 differences between them of over 0.2 eV (0.87 on average) were 58% off, and 86% had the right sign. So rev-vdW-DF2 missed our pass mark (0.2 eV and 25%, with differences under 50% off and 85% right in sign). RPBE met it. Trends between faces are barely tested. No measured case had a halogen, a precursor or a large ligand, or was on Mo or a silicide.", "That check is of clean faces. Among spectators only two values were checked, water's binding among O on Ru and CO's barrier to burning among O on Rh (with 0.44 of a layer, against the measured 0.5), and the mean absolute error was 0.18 eV (20% of the mean size) in rev-vdW-DF2, 0.33 (37%) in r²SCAN+rVV10, 0.18 (21%) in optB88-vdW and 0.27 (30%) in RPBE. These are too few for a pass.", "A lower arrangement may exist. A fragment that is no step's reactant has seldom had such a start.", "Of 161 random states and tops on covered faces, a search twice as long from another seed found one lower by over 0.1 eV for 29 (18%), by 1.12 eV at most, and only a higher one for 25. It found one for 1 of the 2 that had none.", "In 14 random cases with no spin in the narrower cells, VASP's r²SCAN+rVV10 gave the saddles' heights over their two ends within 0.008 eV of this program's on average (1.0% of their mean size), and 0.04 eV at worst."], "outcome": "The top is a saddle that was converged on DFT's forces, with a negative curvature along its mode. DFT relaxations from its two sides gave the structures before and after it. Those could stop at 0.05 eV/Å, so either may be a shelf and no true minimum.", "top_above_the_reactants_eV": {"covered": {"rev-vdW-DF2": 1.8, "r²SCAN+rVV10": 1.9, "optB88-vdW": 1.85, "RPBE": 1.95, "range": "0.15 eV, 8% of their mean size (0.10 eV without RPBE)"}, "clean": {"rev-vdW-DF2": 1.23, "r²SCAN+rVV10": 1.16, "optB88-vdW": 1.33, "RPBE": 1.54}}, "top_above_the_free_molecule_eV": {"covered": {"rev-vdW-DF2": 1.46, "r²SCAN+rVV10": 1.56, "optB88-vdW": 1.43, "RPBE": 2.13, "range": "0.70 eV, 43% of their mean size (0.13 eV without RPBE)", "signs": "agree"}, "clean": {"rev-vdW-DF2": 0.92, "r²SCAN+rVV10": 0.83, "optB88-vdW": 0.95, "RPBE": 1.71}}, "top_above_the_products_eV": {"covered": {"rev-vdW-DF2": 3.09, "r²SCAN+rVV10": 3.15, "optB88-vdW": 3.35, "RPBE": 3.08, "range": "0.27 eV, 9% of their mean size (0.26 eV without RPBE)"}, "clean": {"rev-vdW-DF2": 2.64, "r²SCAN+rVV10": 2.87, "optB88-vdW": 2.67, "RPBE": 2.91}}, "reaction_energy_eV": {"covered": {"rev-vdW-DF2": -1.29, "r²SCAN+rVV10": -1.25, "optB88-vdW": -1.51, "RPBE": -1.13, "range": "0.38 eV, 29% of their mean size (0.26 eV without RPBE)", "signs": "agree"}, "clean": {"rev-vdW-DF2": -1.41, "r²SCAN+rVV10": -1.71, "optB88-vdW": -1.35, "RPBE": -1.36}}, "rise_of_the_top_from_the_clean_face_eV": {"rev-vdW-DF2": 0.54, "r²SCAN+rVV10": 0.73, "optB88-vdW": 0.49, "RPBE": 0.42, "range": "0.31 eV, 57% of their mean size (0.24 eV without RPBE)", "signs": "agree"}, "rates": {"about": "By transition-state theory, at kT/h over the highest in free energy of the top and the two sides, with no tunnelling, diffusion or count of equivalent paths. Where two fragments meet, a constant is per site, and is to be multiplied by both coverages. The adsorbate's atoms vibrate harmonically on a rigid slab, with imaginary modes and those under 50 cm⁻¹ raised to that, which understates the entropy of what is loosely bound. They leave out the layer's own vibrations and the entropy of its arrangements.", "°C": [200, 300, 400], "forward": {"rev-vdW-DF2_zero_point_change_to_the_top_eV": -0.05, "rev-vdW-DF2_prefactor_over_the_top_at_300_°C_per_s": "4.4e+11", "log10_rate_constant_per_s": {"rev-vdW-DF2": [-7.1, -3.8, -1.5], "r²SCAN+rVV10": [-8.1, -4.7, -2.2], "optB88-vdW": [-7.6, -4.2, -1.8], "RPBE": [-8.7, -5.1, -2.6], "range": [1.6, 1.3, 1.1], "range_without_RPBE": [1.0, 0.9, 0.7]}}, "backward": {"rev-vdW-DF2_zero_point_change_to_the_top_eV": -0.03, "rev-vdW-DF2_prefactor_over_the_top_at_300_°C_per_s": "2.6e+12", "log10_rate_constant_per_s": {"rev-vdW-DF2": [-20.2, -14.5, -10.5], "r²SCAN+rVV10": [-20.8, -15.0, -10.9], "optB88-vdW": [-23.0, -16.8, -12.4], "RPBE": [-20.0, -14.4, -10.4], "range": [3.0, 2.4, 2.0], "range_without_RPBE": [2.8, 2.3, 1.9]}}, "from_the_gas": {"about": "Of an ideal gas that is trapped at every collision, and then either leaves or takes this step, on 15 sites a nm².", "collisions_per_site_and_s_at_10_Pa": [12000.0, 11000.0, 10000.0], "log10_chance_per_collision": {"rev-vdW-DF2": [-18.7, -15.9, -13.9], "r²SCAN+rVV10": [-19.8, -16.8, -14.6], "optB88-vdW": [-18.4, -15.7, -13.7], "RPBE": [-25.9, -21.8, -18.9], "range": [7.5, 6.1, 5.2], "range_without_RPBE": [1.4, 1.1, 0.9]}}}, "in_rev-vdW-DF2": {"apart": {"SiH3CH3*": "no bond to the slab", "CH3*": "C to 1 Si", "SiH3*": "Si to 1 Si"}, "along_the_path": {"before": {"eV_against_the_top_on_the_structures_mesh": -1.71, "parting_C1–Si5_Å": 1.88, "bonded": "no bond to the slab"}, "top": {"eV_against_the_top_on_the_structures_mesh": 0.0, "parting_C1–Si5_Å": 2.24, "bonded": "C to 1 Si; Si to 1 Si"}, "after": {"eV_against_the_top_on_the_structures_mesh": -1.48, "parting_C1–Si5_Å": 3.41, "bonded": "C to 1 Si; Si to 1 Si"}}, "at_the_top": {"bonds_to_the_slab_Å": {"C1–Si(l)": [2.32], "Si5–Si(l)": [2.45]}, "own_bonds_Å": {"C1–H2": 1.1, "C1–H3": 1.1, "C1–H4": 1.1, "C1–Si5": 2.24, "Si5–H6": 1.52, "Si5–H7": 1.49, "Si5–H8": 1.49}, "bader_charge_e": -0.08, "bader_charges_e": {"C1": -0.52, "H2": 0.05, "H3": 0.04, "H4": 0.03, "Si5": 2.25, "H6": -0.64, "H7": -0.65, "H8": -0.64}, "work_function_eV": {"the_layer_alone": 4.58, "with_it": 4.36}, "wavenumbers_cm-1": "325i 53 67 102 158 202 267 290 543 551 655 719 815 934 976 1128 1365 1378 1971 2135 2158 2918 3008 3036", "structure_Å": "C1 0.00 0.00 4.32; H2 0.08 -0.06 5.42; H3 0.74 0.73 3.97; H4 -1.03 0.29 4.06; Si5 0.47 -2.18 4.56; H6 0.74 -3.58 4.05; H7 1.69 -1.82 5.33; H8 -0.75 -2.32 5.40; Si(l) 0.13 -1.19 2.34"}}, "notes": ["SiH3CH3* is taken as it lands from the gas, with no full bond from its Si to the slab. A form with one may be much lower, and may be the one in which it lands on another face.", "The two faces' tops are bound in unlike ways, so their difference includes a change of path.", "In RPBE the reactant lies above the free molecule at this structure, so barriers and rates from that state mean little there."], "doubts": ["Some of these results are doubtful; see the notes after them."], "notes_on_the_results": {"doubts": ["CH3* moves distant atoms of the slab or the layer by up to 0.87 Å, so its energy may include a change of the face itself.", "SiH3* moves distant atoms of the slab or the layer by up to 0.88 Å, so its energy may include a change of the face itself."]}, "run_times": ["a search for a fragment's layers with the learned potential PET-MAD (124 atoms): 2,722 s on 16 vCPUs (AMD EPYC).", "anneals by molecular dynamics, and relaxations with a learned potential, and not DFT (121 atoms): 119 s on one shared H100.", "relaxations with a learned potential, and not DFT (121 atoms): 1 s on one shared H100.", "rev-vdW-DF2 relaxation of a slab in our DFT code, 5 runs (121 atoms): 138 to 229 s each on 16 vCPUs (AMD EPYC, Intel Xeon).", "rev-vdW-DF2 single point on a slab in our DFT code, with a search for lower electronic states, 4 runs (121 to 129 atoms): 43 to 791 s each on 16 vCPUs (AMD EPYC, Intel Xeon).", "a search for a fragment's poses with the learned potential PET-MAD (129 atoms): 315 s on 16 vCPUs (AMD EPYC).", "a search for a step's saddles with the learned potential PET-MAD (129 atoms): 2,114 s on 16 vCPUs (Intel Xeon).", "rev-vdW-DF2 search for a saddle and its ends in our DFT code, with the learned potential PET-MAD choosing the steps (129 atoms): 1,773 s on 16 vCPUs (AMD EPYC).", "r²SCAN+rVV10 single point on a slab in our DFT code, with a search for lower electronic states, 2 runs (121 to 129 atoms): 288 to 398 s each on 16 vCPUs (Intel Xeon).", "optB88-vdW single point on a slab in our DFT code, with a search for lower electronic states, 2 runs (121 to 129 atoms): 41 to 48 s each on 16 vCPUs (AMD EPYC).", "RPBE single point on a slab in our DFT code, with a search for lower electronic states, 2 runs (121 to 129 atoms): 43 to 62 s each on 16 vCPUs (AMD EPYC, Intel Xeon).", "rev-vdW-DF2 force constants of an adsorbate by finite differences in our DFT code, 2 runs (129 atoms): 514 to 1,336 s each on 16 vCPUs (AMD EPYC, Intel Xeon)."]}